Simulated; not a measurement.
{"formula": "Y7FeI12", "space_group": "R-3", "property": "magnetic ground state among collinear orders", "method": {"name": "r²SCAN+rVV10", "program": "dft", "known_error": "On insulators without a U in our tests, it told rightly whether a magnet has a net moment or is an antiferromagnet in 124 of 135, missed measured ordered moments by 0.4 μB on average, and gave an order to 9 of 22 that really have none. Its competing phases and elements may have used one too. Put on one zero, their energies agreed within 0.13 meV per atom in nine of ten, but about one magnetic run in fifty ended in another state."}, "notes": ["The moments are spins alone, and a site's is that within a sphere whose radius is about 0.4 of its atom's shortest bond.", "A label such as Y2 counts that element's sites, in the structure's order.", "The values with spin–orbit coupling rest on a further run, with no atom moved and the spins started along c. All the others leave it out.", "Without a U, the gap in r²SCAN+rVV10 of a compound with moments on an open d shell can be several times too narrow."], "caution": "Some of these results are doubtful; see the notes after them.", "structure": {"cell": {"a": 15.367, "c": 10.674}, "sites": [["Y", "3a", 0, 0, 0], ["Y", "18f", 0.0435, 0.1569, 0.363], ["Fe", "3b", 0, 0, 0.5], ["I", "18f", 0.0165, 0.5871, 0.161], ["I", "18f", 0.0509, 0.1814, 0.8384]], "relaxed_in": "r²SCAN+rVV10", "starting_structure": "a calculated one from the Materials Project"}, "values": {"magnetic_order": "ferrimagnetic", "kind_of_order_is_decided_in_this_method": false, "net_moment_μB_per_formula_unit": 1.0, "magnetisation_T": 0.016, "site_moments_μB": {"Y2": 0.08, "Fe": -0.76}, "with_spin_orbit": {"sizes_of_spin_moments_μB": {"Fe": 0.75}, "net_spin_moment_μB_per_formula_unit": 1.0}, "without_it_on_the_same_k_points": {"sizes_of_spin_moments_μB": {"Fe": 0.76}, "net_spin_moment_μB_per_formula_unit": 1.0}, "list_of_orders": [{"order": "spins opposed in 2/3 of the Fe–Fe pairs at 9.57 Å", "energy_meV_per_magnetic_atom": -1.0}, {"order": "spins opposed in 1/3 of the Fe–Fe pairs at 9.57 Å", "energy_meV_per_magnetic_atom": -0.6}, {"order": "spins opposed in all of the Fe–Fe pairs at 9.57 Å", "energy_meV_per_magnetic_atom": -0.3}, {"order": "parallel spins on Fe", "energy_meV_per_magnetic_atom": 0}]}, "ground_state": {"method": "r²SCAN+rVV10", "program": "dft", "energy_above_hull_meV_per_atom": 0}, "notes_on_the_results": {"notes": ["By their coarse meshes of k-points, the list's energies can be several meV off.", "The magnetic order is undecided, since the lowest states are too close to rank with confidence. One of them has opposed spins and no net moment, and the values are for another. The largest moments, on Fe, are outweighed by an opposed spin that is spread over the other atoms and between them.", "This is the lowest state found from ten collinear starts. The list's distances and energies, per Fe, are from rougher runs with fewer k-points, on the structure to which parallel spins first relaxed. With the two compared states relaxed and with the full k-points, the best other state whose large spins aren't parallel lies 0.4 meV per Fe higher. The gap depends on the order: in r²SCAN+rVV10 and on the same k-points, another state, with opposed spins and no net moment, has a gap that is 0.08 eV wider. The list leaves out the state without moments, which lies at +176.", "Parallel spins gain 19.1 meV per Fe on leaving the crystal's symmetry, under which the electrons share a degenerate level's orbitals equally. That comes from filling some of those orbitals rather than others, together with the distortion, and mostly from the filling if the atoms hardly move.", "A distortion to a lower symmetry strains the crystal by up to 0.4% and shifts atoms by up to 0.08 Å, which is averaged out in the structure that is given.", "The ground state's band edges weren't searched for again with spin–orbit coupling, so its gap with that may be too wide."]}}